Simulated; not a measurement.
{"formula": "Ti4Co5Al", "space_group": "P4/mmm", "property": "Bader charges", "method": {"name": "r²SCAN, with Bader's analysis of the density", "program": "our DFT code", "known_error": "In our tests on over 100 crystals, our DFT code's and VASP's mean charges of an element differed by 0.01 e in the median, and by about 0.3 e at most, in perchlorates, where our DFT code's match a calculation with all the electrons."}, "notes": ["Sites are numbered by element in the order of the structure's list, and are given only where an element's atoms differ by 0.05 e or more.", "A Bader charge is not an oxidation state: in a salt it's usually smaller, and in an alloy it also counts how the atoms share the space.", "Our own script averages the atoms' charges, and gives any maximum of the density on a bond between two like atoms of a non-metal or metalloid to those atoms.", "Electrons between the atoms, as in an electride, count as an atom's unless the density has a maximum there.", "The remaining notes are on the crystal's structure and ground state.", "r²SCAN puts the magnetic metals Cr, Fe and Co too low in energy beside many of their compounds, so one that has been made can seem unstable, most of all where that element is among its competing phases.", "r²SCAN can give a metal moments that are too large, or that the real one lacks, and can choose the wrong order."], "values": {"mean_charges_e": {"Ti": 1.34, "Co": -1.39, "Al": 1.59}, "charges_of_unlike_sites_e": {"Co1": -1.31, "Co2": -1.28, "Co3": -1.54}, "mean_basin_volumes_Å3": {"Ti": 9.7, "Co": 16.8, "Al": 7.1}}, "structure": {"cell": {"a": 2.963, "c": 14.775}, "sites": [["Ti", "2g", 0, 0, 0.1022], ["Ti", "2g", 0, 0, 0.3066], ["Co", "1c", 0.5, 0.5, 0], ["Co", "2h", 0.5, 0.5, 0.2033], ["Co", "2h", 0.5, 0.5, 0.4019], ["Al", "1b", 0, 0, 0.5]], "relaxed_in": "r²SCAN", "starting_structure": "a calculated one from the Alexandria database"}, "ground_state": {"method": "r²SCAN", "program": "our DFT code", "energy_above_hull_meV_per_atom": 43, "magnetic_order": "ferromagnetic"}, "run_times": {"this_property": ["Our DFT code, r²SCAN single point with Bader charges (10 atoms, 676 k-points, spin-polarised): 88 s on 4 vCPUs (AMD EPYC)."]}}